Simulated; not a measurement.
{"formula": "Ti4WCo5", "space_group": "P4/mmm", "property": "Bader charges", "method": {"name": "r²SCAN, with Bader's analysis of the density", "program": "our DFT code", "known_error": "In our tests on over 100 crystals, our DFT code's and VASP's mean charges of an element differed by 0.01 e in the median, and by about 0.3 e at most, in perchlorates, where our DFT code's match a calculation with all the electrons."}, "notes": ["Sites are numbered by element in the order of the structure's list, and are given only where an element's atoms differ by 0.05 e or more.", "A Bader charge is not an oxidation state: in a salt it's usually smaller, and in an alloy it also counts how the atoms share the space.", "Our own script averages the atoms' charges, and gives any maximum of the density on a bond between two like atoms of a non-metal or metalloid to those atoms.", "Electrons between the atoms, as in an electride, count as an atom's unless the density has a maximum there.", "The values leave out spin–orbit coupling.", "The remaining notes are on the crystal's structure and ground state.", "r²SCAN puts the magnetic metals Cr, Fe and Co too low in energy beside many of their compounds, so one that has been made can seem unstable, most of all where that element is among its competing phases.", "r²SCAN can give a metal moments that are too large, or that the real one lacks, and can choose the wrong order."], "values": {"mean_charges_e": {"Ti": 1.33, "W": 0.23, "Co": -1.11}, "charges_of_unlike_sites_e": {"Co1": -1.32, "Co2": -0.77, "Co3": -1.34}, "mean_basin_volumes_Å3": {"Ti": 9.8, "W": 15.9, "Co": 15.7}}, "structure": {"cell": {"a": 2.993, "c": 14.928}, "sites": [["Ti", "2g", 0, 0, 0.2008], ["Ti", "2g", 0, 0, 0.4001], ["W", "1a", 0, 0, 0], ["Co", "1d", 0.5, 0.5, 0.5], ["Co", "2h", 0.5, 0.5, 0.1002], ["Co", "2h", 0.5, 0.5, 0.299]], "relaxed_in": "r²SCAN", "starting_structure": "a calculated one from the Alexandria database"}, "ground_state": {"method": "r²SCAN", "program": "our DFT code", "energy_above_hull_meV_per_atom": 37, "magnetic_order": "ferromagnetic"}, "run_times": {"this_property": ["Our DFT code, r²SCAN single point with Bader charges (10 atoms, 676 k-points, spin-polarised): 61 s on 4 vCPUs (AMD EPYC)."]}}